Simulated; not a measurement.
{"formula": "Sc2Zn3Ga2", "space_group": "C2/m", "property": "orbital make-up of the electronic states", "method": {"name": "r²SCAN, with Löwdin's projections of the states", "program": "our DFT code", "known_error": "In our tests on 61 crystals, our DFT code and VASP agreed within 0.05 eV on a centre and 1 point on a share nine times in ten, but another choice of orbitals often changes a share by 10 to 60% of itself, and typically moves a centre by 0.1 eV, or by 0.3 for an early metal's d and 0.7 for a metal's p."}, "notes": ["Our DFT code projects the states on free atoms' orbitals, made orthogonal by Löwdin's method, and our own script averages over energy, so counts and shares are approximate.", "A shell's centre is the mean energy of the middle 80% of its filled states, over all its element's atoms, and its marks are the means around their 10% and 90% points. Its count includes its share of the bonds, so a formally empty shell has one too.", "In our tests against measurement (in arXiv:1505.05245 and arXiv:2007.11150), r²SCAN put the d states of Zn and Cd 1.6 to 3.2 eV too high.", "Energies are from the Fermi level, and states are counted down to −17 eV. A shell may have gaps between its marks, so its centre is a mean and needn't be a level. Weight in a distant band can pull a mark far out, and the centre too.", "Densities of states are of both spins, and are converged to about 5%, except beside narrow peaks and in dips. Those at the Fermi level are averaged over about 0.1 eV, so beside a steep edge they take in its tail.", "The rest of the states lies in shells that aren't named, such as most elements' outer s, or in no orbital, as between the atoms. Most metals' empty p shells aren't projected on, so their neighbours' counts and shares take in part of that weight.", "The d shell of Sc is wide enough to take in part of the neighbours' states, so its weight in the filled states and at the Fermi level can be too high."], "structure": {"cell": {"a": 9.944, "b": 4.09, "c": 6.377, "beta": 113.63}, "sites": [["Sc", "4i", 0.3486, 0, 0.2329], ["Zn", "2a", 0, 0, 0], ["Zn", "4i", 0.0937, 0, 0.4238], ["Ga", "4i", 0.3516, 0, 0.7665]], "relaxed_in": "r²SCAN", "starting_structure": "a calculated one from the Alexandria database"}, "values": {"filled_shells": {"Sc 3d": {"electrons_per_atom": 2.0, "centre_eV": -1.62, "lower_mark_eV": -5.7, "upper_mark_eV": -0.2}, "Zn 3d": {"electrons_per_atom": 9.9, "centre_eV": -7.65, "lower_mark_eV": -8.2, "upper_mark_eV": -7.2}, "Ga 4s": {"electrons_per_atom": 1.4, "centre_eV": -6.77, "lower_mark_eV": -9.5, "upper_mark_eV": -2.8}, "Ga 4p": {"electrons_per_atom": 3.1, "centre_eV": -2.91, "lower_mark_eV": -7.2, "upper_mark_eV": -0.8}}, "states_at_the_fermi_level_per_eV_per_atom": 0.4, "mean_states_per_eV_per_atom_in_ranges_from_the_fermi_level": {"−1.5 to 0 eV": 0.49, "−0.3 to 0 eV": 0.51, "0 to 0.3 eV": 0.36, "0 to 1.5 eV": 0.43}, "shares_at_the_fermi_level_percent": {"Sc 3d": 59, "Ga 4p": 20, "Zn 3d": 1, "Ga 4s": 1, "the rest": 19}, "states_at_the_fermi_level_per_eV_per_atom_of_its_element": {"Sc 3d": 0.82, "Zn 3d": 0.012, "Ga 4s": 0.017, "Ga 4p": 0.27}}, "ground_state": {"method": "r²SCAN", "program": "our DFT code", "energy_above_hull_meV_per_atom": 78, "magnetic_order": "none"}, "notes_on_the_results": {"notes": ["Within 1.5 eV of the Fermi level the density of states, per eV and atom and averaged over about 0.1 eV, is highest (0.59) at −0.30 eV. Within 1.5 eV of the Fermi level it is lowest (0.34) at +0.30 eV."]}, "run_times": {"this_property": ["Our DFT code, r²SCAN single point with density of states (7 atoms, 600 k-points, 3,564-point k-mesh for the density of states): 30 s on 16 vCPUs (AMD EPYC)."]}}